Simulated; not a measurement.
{"formula": "Tl2CaThTe4", "space_group": "P2/m", "property": "band gap", "method": {"name": "HSE06, without phonons or spin–orbit coupling, but for the values that name the coupling", "program": "dft", "known_error": "In our tests on 150 semiconductors to which it gave 1 to 4 eV, HSE06 missed the measured gap by 0.3 eV on average, and was up to about 1 eV too narrow in ionic ones."}, "notes": ["The change that spin–orbit coupling makes to the gap is from HSE06 made self-consistent with it.", "In our tests on 16 gaps under 4 eV, HSE06 with the coupling was 0.2 eV narrower than measured on average, and it can be 1 eV narrower in an ionic crystal.", "Coordinates of k are in the reciprocal axes of the conventional cell."], "values": {"band_gap_eV": 1.07, "gap_type": "indirect", "valence_top_at": "zone-boundary point k = (0, 0, 0.5)", "conduction_bottom_at": "Γ", "least_direct_gap_eV": 1.16, "least_direct_gap_at": "zone-boundary point k = (0, 0, 0.5)", "band_gap_with_spin_orbit_eV": 0.98, "least_direct_gap_with_spin_orbit_eV": 1.07}, "structure": {"cell": {"a": 7.789, "b": 4.554, "c": 8.492, "beta": 107.95}, "sites": [["Tl", "1a", 0, 0, 0], ["Tl", "1e", 0.5, 0.5, 0], ["Ca", "1f", 0, 0.5, 0.5], ["Th", "1g", 0.5, 0, 0.5], ["Te", "2m", 0.2466, 0, 0.7191], ["Te", "2n", 0.2641, 0.5, 0.2783]], "relaxed_in": "r²SCAN+rVV10", "starting_structure": "a calculated one from the Alexandria database"}, "ground_state": {"method": "r²SCAN+rVV10", "program": "dft", "energy_above_hull_meV_per_atom": 17, "band_gap_eV": 0.97, "band_gap_with_spin_orbit_eV": 0.89, "magnetic_order": "none"}, "run_times": {"this_property": ["HSE06 single point with band energies, 2 runs (8 atoms): 9 s (12 k-points, bands at 1 k-point) and 21 s (54 k-points, bands at 5 k-points) on 16 vCPUs (Intel Xeon).", "HSE06+SOC single point with band energies (8 atoms, 12 k-points, bands at 1 k-point): 28 s on 16 vCPUs (AMD EPYC).", "Together these used 15 vCPU-minutes."]}}